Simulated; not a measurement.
{"formula": "Ti2Co5GaB2", "space_group": "P4/mbm", "property": "electric field gradients and quadrupole couplings", "method": {"name": "r²SCAN", "program": "dft", "known_error": "In our tests on 74 crystals, none a known magnet or with a U, 83 quadrupole couplings lay typically 10% from the measured ones, but small ones can be far off, and in four salts with nearly degenerate d orbitals Fe's Mössbauer splittings were mostly 1.6 to 3 times too large."}, "notes": ["The gradients are for atoms at rest. Vzz is the tensor's principal value of largest size. A coupling is the size of eQVzz/h, for the isotope's tabulated quadrupole moment Q (Stone, IAEA, INDC(NDS)-0833, 2021). A site's number counts its element's sites in the structure's order.", "At Ti, Co1, Co2 and B, a coarser mesh of k-points may change the gradient by up to a quarter, or by 0.04 × 10²¹ V/m² where it is small.", "The gradients are those of the magnetic state, whose order, uneven filling of the orbitals or slight distortion can give a site a gradient or an asymmetry that the structure's symmetry forbids. Where it makes a site's atoms differ, the largest is given. An NQR line leaves out the hyperfine field of that order, which would split it.", "The remaining notes are on the crystal's structure and ground state.", "r²SCAN puts the magnetic metals Cr, Fe and Co too low in energy beside many of their compounds, so one that has been made can seem unstable, most of all where that element is among its competing phases.", "r²SCAN can give a metal moments that are too large, or that the real one lacks, and can choose the wrong order."], "values": {"sites": {"Ti": {"Vzz_1e21_V_per_m2": 2.33, "asymmetry": 0.3, "isotope": "49Ti", "quadrupole_coupling_size_MHz": 13.9, "highest_NQR_line_MHz": 2.95}, "Co1": {"Vzz_1e21_V_per_m2": -2.74, "asymmetry": 0.61, "isotope": "59Co", "quadrupole_coupling_size_MHz": 27.8, "highest_NQR_line_MHz": 5.73}, "Co2": {"Vzz_1e21_V_per_m2": 2.86, "asymmetry": 0.48, "isotope": "59Co", "quadrupole_coupling_size_MHz": 29.0, "highest_NQR_line_MHz": 6.07}, "Ga": {"Vzz_1e21_V_per_m2": 3.07, "asymmetry": 0.0, "Vzz_axis": "along c", "isotope": "69Ga", "quadrupole_coupling_size_MHz": 12.7, "highest_NQR_line_MHz": 6.34}, "B": {"Vzz_1e21_V_per_m2": -0.28, "asymmetry": 0.7, "isotope": "11B", "quadrupole_coupling_size_MHz": 0.271, "highest_NQR_line_MHz": 0.146}}}, "structure": {"cell": {"a": 8.467, "c": 2.913}, "sites": [["Ti", "4g", 0.1754, 0.6754, 0], ["Co", "2c", 0, 0.5, 0.5], ["Co", "8j", 0.0701, 0.2203, 0.5], ["Ga", "2a", 0, 0, 0], ["B", "4g", 0.3791, 0.8791, 0]], "relaxed_in": "r²SCAN", "starting_structure": "a calculated one from the Alexandria database"}, "ground_state": {"method": "r²SCAN", "program": "dft", "energy_above_hull_meV_per_atom": 51, "magnetic_order": "ferromagnetic"}, "notes_on_the_results": {"notes": ["By Löwdin's projections, Ga's p orbital along the axis of Vzz holds 0.81 electrons, and the two across it 0.96 each on average. These counts move charge from anions to cations, so they compare only between sites with like neighbours, and to about 0.03 electron. In our tests an imbalance of under 0.2 electron followed the gradient poorly."]}, "run_times": {"this_property": ["r²SCAN single point with electric field gradients, 2 runs (20 atoms, spin-polarised): 61 s (396 k-points) and 2.0 min (936 k-points) on 16 vCPUs (AMD EPYC).", "r²SCAN single point (20 atoms, 500 k-points, spin-polarised): 96 s on 16 vCPUs (AMD EPYC).", "Together these used 74 vCPU-minutes."]}}